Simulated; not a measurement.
{"compound": "Ti(C8H14NO2)2(OiPr)2", "formula": "C22H42N2O6Ti", "g_per_mol": 478.5, "ligands_with_charges_guessed_from_their_bond_lengths": {"C8H14NO2": "CCN(CC)C(=O)C=C(C)[O-], bound by 2 O in the start", "OiPr": "CC(C)[O-], bound by 1 O in the start"}, "crystal": "This packing is hypothetical. The start is the measured structure of Zr(C8H14NO2)2(OiPr)2 (at 213 K, Patil et al., 2003, doi:10.1039/b304419j; COD 7204672), with its Zr replaced by Ti. A real crystal of the compound, if there is one, may pack or join in another way, which would probably make it less volatile. As it's used here, it's in P2_1/c and is made of molecules, with 4 C22H42N2O6Ti in a primitive cell.", "method": "Plane-wave PAW DFT in VASP 6.6.1, at 520 eV, without spin–orbit coupling. rev-vdW-DF2 relaxed the crystal, with its cell and in its starting symmetry unless a mode at Γ proved clearly unstable, and the free molecule. r²SCAN-D4, r²SCAN+rVV10 and, in all but the dearest crystals, PBE0-D4 are single points on those structures. The compound is taken to stay this crystal and to evaporate whole: melting, other crystal forms, the loss of a ligand and decomposition weren't calculated, so a value doesn't show that it can be sublimed. Each molecule is in a cube that keeps it over 9 Å from its images, with a dipole correction. The crystal's k-mesh is 2×1×1 for its energies, in a primitive cell of 9.2×15.8×17.5 Å, and repeats over at least 10.5 Å for its relaxation. PBE0's exact exchange is cut off at 7 Å in both phases. No larger or smaller molecule was tried in the vapour. Its vibrations weren't calculated, so it has no vapour pressure, and the crystal's stability is untested.", "known_errors": ["In a check against measurements, rev-vdW-DF2 met our marks for enthalpies and temperatures, but missed our mark for changes between like compounds. They're mostly halides, carbonyls, cyclopentadienyls and β-diketonates, with no amide or alkoxide. Some vibrations, single points and gases' shapes were redone after its first scores.", "On 69 measured crystals the enthalpy's mean error was 13% in rev-vdW-DF2, 13% in r²SCAN-D4, 19% in r²SCAN+rVV10 and 11% in PBE0-D4, with biases of +8%, +3%, +17% and +3%. Part of that is the measurements', as two of one compound differ by 13% on average, in the 39 that have several. In rev-vdW-DF2 the change between 92 like pairs was off by 14 kJ/mol (81% of its mean size), with the right sign in 40 of the 53 changes of 10 kJ/mol or more.", "On 29, the kelvins at which a measured pressure is reached were off by 8%, 12%, 8% and 12%, in that order of methods, and the pressures by a mean 1.0, 1.6, 1.0 and 1.7 powers of ten. For the 16 metal-organics, hypothetical packings included, log10 of the calculated pressure over the measured one averaged +1.2, +1.9, +0.1 and +2.4, and 9 M(acac)3's entropies of sublimation were 12 to 20% too high, which r²SCAN+rVV10's high enthalpies offset.", "Hypothetical packings were off by 24% in 25 enthalpies and 15% in 6 temperatures, in rev-vdW-DF2. The worst temperature, ZrBr4's, was off by -44%.", "A second DFT program, our DFT code, repeated 44 early crystals' static energies on the same structures. It differed by a mean 1.5% in r²SCAN+rVV10, but was always lower in rev-vdW-DF2: by 4 to 7% for compounds with carbon, and by up to 18% for halides.", "In small crystals, 680 eV (six tested) or finer grids (five) moved the static energies by 0.6% at most. Another 3 Å on the least vacuum and the mesh's least repeat (eleven) moved them by up to 0.3%, or 2% in SbI3. A larger cell for the vibrations moved six crystals' entropies by up to 1.6%, and their lowest optical modes by up to 7%, but in 39 whose first cell had forces of over 0.04 eV/Å it moved the entropy by up to 6%, and in 17 of those a low mode by 10 to 58%. ", "For a random 30 early molecules of over 35 atoms, a longer search of the gas's shapes, from another seed, gained at most 0.6 kJ/mol (0.3% of the static energy). "], "spin": {"net_unpaired_electrons": "0", "about": "No other spin of the crystal's own molecule was calculated."}, "sublimation": [{"change": "Ti(C8H14NO2)2(OiPr)2, crystal → Ti(C8H14NO2)2(OiPr)2, gas", "static_energy_kJ_per_mol": {"rev-vdW-DF2": 172.4, "r²SCAN-D4": 156.4, "r²SCAN+rVV10": 183.7, "PBE0-D4": 143.1, "range": "40.6 kJ/mol, 25% of their mean size"}, "enthalpy_at_298_K_kJ_per_mol_guessed_as_2RT_less": {"rev-vdW-DF2": 167.4, "r²SCAN-D4": 151.4, "r²SCAN+rVV10": 178.8, "PBE0-D4": 138.2, "range": "40.6 kJ/mol, 26% of their mean size"}}], "parts_of_the_first_static_energy_kJ_per_mol": {"parting_the_rigid_molecules_in_rev-vdW-DF2": 192.0, "their_relaxing_in_the_gas_in_rev-vdW-DF2": -19.6, "the_D4_term_of_r²SCAN-D4": 97.9, "the_D4_term_of_PBE0-D4": 160.2}, "in_rev-vdW-DF2": {"mean_bonds_Å": {"relaxed_crystal": {"Ti–O": 1.975}, "gas": {"Ti–O": 1.974}}, "crystal": {"density_g_per_cm3": 1.262, "short_contacts_between_molecules_Å": {"C···H": 2.75, "H···H": 2.22, "O···H": 2.54, "Ti···C": 4.13}, "space_group": "P2_1/c", "hall_symbol": "-P 2ybc", "cell_Å_and_degrees": [9.152, 15.765, 17.464, 90.0, 91.958, 90.0], "fractional_sites": "Ti 0.3194 0.2514 0.5739; O 0.5160 0.3099 0.5604; O 0.4065 0.2339 0.6867; O 0.4413 0.1461 0.5559; O 0.2454 0.3586 0.6187; O 0.1698 0.1797 0.6003; O 0.2555 0.2762 0.4766; N 0.7484 0.3457 0.5936; N 0.5095 0.2582 0.8041; C 0.6814 0.1966 0.5884; C 0.3622 0.3687 0.7429; C 0.6462 0.2848 0.5806; C 0.4268 0.2856 0.7429; C 0.5785 0.1335 0.5752; C 0.2729 0.3982 0.6833; C 0.6215 0.0416 0.5848; C 0.1949 0.4818 0.6911; C 0.7242 0.4740 0.5113; C 0.9155 0.3200 0.7057; C 0.6662 0.3642 0.8730; C 0.4717 0.1052 0.8300; C 0.0940 0.1137 0.7167; C 0.0841 0.0363 0.5898; C 0.0358 0.3287 0.4124; C 0.1000 0.1728 0.4117; C 0.7048 0.4352 0.5903; C 0.8995 0.3274 0.6186; C 0.5324 0.3067 0.8752; C 0.5753 0.1735 0.8019; C 0.1654 0.1012 0.6398; C 0.1592 0.2633 0.4124; H 0.7923 0.1775 0.6049; H 0.3778 0.4096 0.7926; H 0.5471 0.0119 0.6254; H 0.7351 0.0344 0.6063; H 0.6080 0.0065 0.5303; H 0.2159 0.5230 0.6418; H 0.2267 0.5149 0.7445; H 0.0760 0.4706 0.6906; H 0.6940 0.5417 0.5103; H 0.8387 0.4691 0.4941; H 0.6541 0.4404 0.4687; H 0.8809 0.3790 0.7338; H 0.8470 0.2681 0.7267; H 0.0301 0.3071 0.7229; H 0.7661 0.3269 0.8646; H 0.6809 0.3990 0.9273; H 0.6550 0.4106 0.8259; H 0.4381 0.1188 0.8888; H 0.5247 0.0425 0.8294; H 0.3733 0.1022 0.7920; H 0.1490 0.1651 0.7490; H 0.1014 0.0551 0.7511; H 0.9774 0.1303 0.7082; H 0.1418 0.0252 0.5365; H 0.9735 0.0599 0.5743; H 0.0735 0.9754 0.6200; H 0.0802 0.3936 0.4147; H 0.9679 0.3189 0.4626; H 0.9657 0.3224 0.3601; H 0.1902 0.1266 0.4158; H 0.0365 0.1608 0.3581; H 0.0294 0.1624 0.4607; H 0.7717 0.4692 0.6343; H 0.5900 0.4392 0.6064; H 0.9688 0.3789 0.5975; H 0.9388 0.2694 0.5911; H 0.5442 0.2605 0.9223; H 0.4333 0.3429 0.8873; H 0.6762 0.1757 0.8384; H 0.6063 0.1606 0.7427; H 0.2796 0.0793 0.6505; H 0.2238 0.2731 0.3605"}, "gas": {"Ti(C8H14NO2)2(OiPr)2": {"search": "The learned potential OrbMol-v2 relaxed 64 shaken starts, with any groups turned, and no other isomer tried. DFT relaxed the shape that it has in the crystal's start, and the potential's lowest. The second ended lower, by 7.6 kJ/mol.", "ligand_atoms_at_bonding_distance": "Ti has 6 O", "dipole_D": 8.46, "structure_Å": "Ti -1.083 0.967 0.286; O -0.080 -0.633 1.187; O 0.264 0.469 -1.236; O 0.478 2.002 1.011; O -2.167 -0.494 -0.565; O -1.604 2.420 -0.681; O -2.235 1.009 1.697; N 1.572 -2.064 1.736; N 1.594 -0.763 -2.573; C 2.066 0.316 1.584; C -0.604 -1.621 -1.971; C 1.157 -0.785 1.489; C 0.411 -0.615 -1.904; C 1.663 1.628 1.379; C -1.830 -1.479 -1.335; C 2.642 2.758 1.574; C -2.896 -2.531 -1.507; C -0.196 -3.475 2.782; C 3.903 -2.612 1.049; C 2.478 -3.087 -2.736; C 2.521 1.398 -3.397; C -1.394 2.917 -3.021; C -1.383 4.736 -1.248; C -4.274 0.316 2.744; C -2.033 0.143 3.928; C 0.631 -3.169 1.534; C 2.916 -2.398 2.197; C 1.878 -1.884 -3.465; C 2.641 0.247 -2.399; C -0.989 3.305 -1.601; C -2.777 0.058 2.597; H 3.105 0.146 1.856; H -0.445 -2.521 -2.559; H 2.747 3.315 0.629; H 3.629 2.408 1.903; H 2.239 3.463 2.317; H -3.153 -2.952 -0.521; H -2.584 -3.341 -2.179; H -3.810 -2.060 -1.902; H -0.865 -4.330 2.599; H 0.449 -3.726 3.639; H -0.809 -2.604 3.051; H 3.564 -3.425 0.389; H 3.997 -1.698 0.443; H 4.898 -2.879 1.436; H 2.694 -3.902 -3.444; H 1.783 -3.463 -1.971; H 3.419 -2.810 -2.235; H 1.568 1.926 -3.252; H 2.565 1.034 -4.436; H 3.344 2.116 -3.254; H -1.108 1.875 -3.228; H -0.905 3.572 -3.761; H -2.485 3.007 -3.139; H -1.088 4.965 -0.214; H -2.475 4.859 -1.333; H -0.893 5.454 -1.925; H -4.766 0.261 1.762; H -4.445 1.320 3.164; H -4.734 -0.429 3.413; H -0.957 -0.030 3.774; H -2.416 -0.607 4.639; H -2.164 1.144 4.368; H 1.223 -4.050 1.234; H -0.028 -2.903 0.695; H 2.835 -3.316 2.802; H 3.273 -1.612 2.879; H 2.579 -1.519 -4.234; H 0.959 -2.166 -3.998; H 3.611 -0.266 -2.513; H 2.578 0.626 -1.369; H 0.112 3.200 -1.496; H -2.629 -0.952 2.162"}}}, "run_times": ["r²SCAN single point on a molecule, to choose its spin, in VASP (73 atoms): 98 s on 32 vCPUs (AMD EPYC).", "rev-vdW-DF2 relaxation of a crystal and its cell in VASP (292 atoms): 3,306 s on 32 vCPUs (AMD EPYC).", "single points on a crystal, up to r²SCAN+rVV10, in VASP (292 atoms): 1,112 s on 32 vCPUs (AMD EPYC).", "single points on a crystal, up to PBE0, in VASP (292 atoms): 5,283 s on 32 vCPUs (AMD EPYC).", "rev-vdW-DF2 single point on a molecule in its crystal's shape, in VASP (73 atoms): 185 s on 32 vCPUs (Intel Xeon).", "a search of a molecule's shapes, with the learned potential OrbMol-v2 (73 atoms): 481 s on 8 vCPUs (Intel Xeon).", "rev-vdW-DF2 relaxation of a molecule in VASP, 2 runs (73 atoms): 796 to 2,128 s each on 32 vCPUs (AMD EPYC).", "single points on a molecule, up to r²SCAN+rVV10, in VASP (73 atoms): 506 s on 32 vCPUs (AMD EPYC).", "single points on a molecule, up to PBE0, in VASP (73 atoms): 1,547 s on 32 vCPUs (AMD EPYC)."]}